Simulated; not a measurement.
{"defect": "a dangling bond on Si, backed by three C", "passivant": "F", "place": "0.4 Å into the 4H-SiC from interface 2, 4H-SiC(1-100) under SiO₂", "stack": "SiO₂ on 4H-SiC(1-100)", "series": ["one dangling bond's passivants (at H164, a dangling bond on Si, backed by three C) in a stack of SiO₂ on 4H-SiC(1-100), by the passivant", "F on the dangling bonds in a stack of SiO₂ on 4H-SiC(1-100)"], "model": "The clean cell has 265 atoms and is 12.3 × 10.1 Å in the plane. It repeats 13 Å of 4H-SiC and 12 Å of amorphous SiO₂, with no vacuum. In the plane the 4H-SiC has r²SCAN's lattice constant (a = 3.078 Å). The film is one small, fully bonded network of about 2.2 g/cm³, which stands in for the glass. Interface 1 has seven Si–O, four C–Si and three C–O bonds to the film. Interface 2 has seven Si–O, five C–Si and two C–O bonds to the film. The cell is one of 48 networks that were annealed by switching bonds under a model of springs, with four H atoms on chosen sorts of site. The learned potential PET-MAD relaxed the lowest, and r²SCAN chose among eight for a low energy, a clean gap, a small field in the channel and a usual density. The cell was aged until 47 anneals and pushes with PET-MAD proposed nothing that r²SCAN put 0.01 eV lower. r²SCAN then relaxed its atoms and its period. A real interface has many local structures, and this is only one.", "method": "Plane-wave PAW DFT in our DFT code, with waves that fade out about a cutoff of 510 eV and end at 561, the one k-point (¼, ¼, ¼) and 0.01 eV of Gaussian smearing. The meta-GGA r²SCAN and the screened hybrid HSE06 each relaxed all the atoms, at a fixed lattice. The learned potential PET-MAD, which knows no charge, relaxed 10 starts of the bare defect and 40 with the passivant, and proposed their forms. Rough neutral single points, and then the relaxed states' orbitals, suggested which charges could be stable with the Fermi level between about -1.6 and 4.7 eV on HSE06's scale below. No charge past ±4 was tried, nor past ±2 in a cell that differs from the clean one only by an O atom or an added H. r²SCAN relaxed the likeliest forms, and any that were built by rule, with the charge +1, 0 or −1 when bare and +2, +1 or 0 with the passivant. In each charge that the passivated one held, it also relaxed any new form among the lowest two that another learned potential found from those forms and 32 or more distortions. For the passivated defect that search had two rounds, whose starts and forms are counted together, repeats included. The second had more and other distortions, and handed up to twice as many forms to r²SCAN. HSE06 relaxed the lowest of them, and further starts. Each charge's lowest state was then solved again with a free spin and a search for lower electronic states. A charge counts only if it stays at the defect, and its periodic images are removed by this study's own solution of Komsa and Pasquarello's model for layered dielectrics. The single points are only of the charges that HSE06 holds. So small a cell can't show a shallow level. A layer's band edges are calculated apart, in the same functional on a k-mesh, and lined up by the potential at its inner atoms. They are the bulk material's, and lack a thin layer's confinement, though a monolayer's are those of the lone sheet. A crystal's have r²SCAN's shift from spin–orbit coupling, which nothing else has, and a glass's lie in the tails of its bands. No energy has vibrations or temperature.", "known_errors": "Against 10 measured activation energies of H₂'s reaction with dangling bonds and of the H's loss, with zero-point terms, HSE06 was 0.35 eV off on average (16% of their size). That missed our marks, but beat predicting no change between like cases. The others' mean misses were: HISS 0.36 eV (17%), r²SCAN 0.39 eV (18%). At the Si and Ge of a channel, its barriers counted from H₂ in the gas were on average 0.33 eV too low (21%), and its energies to free an H atom 0.48 eV too high (18%). Some of the measured barriers count from H₂ dissolved in the oxide, which could move that first error by 0.1 eV (6%) either way. Those are all in Si, SiGe, SiC or SiO₂, and no other material's, passivant's or step's energy was checked. r²SCAN's anharmonic X–H stretches were on average 2.6% from 12 measured ones, some of them on free surfaces. That failed our check, as it did no better between like cases than predicting no change. Against 10 measured levels of dangling bonds at Si and SiC under SiO₂, HSE06 was 0.58 eV off on average (28% of the gap). That failed our check, as it did no better between like cases than predicting no change. On Si its +1/0 levels were on average 0.31 eV too low (28%), and its 0/−1 levels 0.13 eV too high (12%). On SiC those of a C adatom over a second-layer C, which may not be the measured centre, were 2.01 eV too high (62%). On the hollow site, which was tried afterwards, its +1/0 level was 0.43 eV too low (13%), and its 0/−1 level 0.92 eV too high (28%). Against 46 measured levels of main-group defects in bulk crystals, placed in the middle of such stacks' channels, HSE06 gave a value for 43, and was 0.13 eV off on average (7% of the gap). That missed our marks, but beat predicting no change between like cases. Against 24 measured levels of transition metals placed likewise, HSE06 was 0.18 eV off on average (13% of the gap). That passed our check. Against 9 measured levels in insulators, which are less surely assigned, HSE06 gave a value for 7, and was 0.54 eV off on average (8% of the insulator's calculated gap), mostly too low. That missed our marks, but beat predicting no change between like cases. Against 36 measured valence offsets at insulators, HSE06 was 0.73 eV off on average (36% of their size), mostly too low. That missed our marks, but beat predicting no change between like cases. HSE06's isotropic hyperfine couplings were a median of 22% from 9 measured ones. That missed our marks, but beat predicting no change between like cases. A 4×4 k-mesh moved r²SCAN's formation energies of seven defects by up to 0.03 eV (about 1%) in a stack on Si that is 12 Å wide, and a Si vacancy's by 0.18 eV (about 5%) in one of 11 Å. The search for forms had one round unless the method says two, and it can miss a lower one, above all in a glass. After one round, a harder search put some charge over 0.1 eV lower in r²SCAN in 18 of 70 random defects, by 0.55 eV on average (19% of those formation energies) and up to 1.3. After two, a third round did so in 8 of 50 others, by 0.47 eV on average (23% of those formation energies) and up to 1.0. A state with fewer than two unpaired electrons had our DFT code's light search for lower electronic states, and its standard one lowered none of 180 such states. In 139 defects, VASP's r²SCAN levels on the same structures differed by 0.02 eV on average (0.8% of the first layer's HSE06 gap). In 73 cases drawn at random, a wider search from another seed found a passivated form over 0.1 eV lower in r²SCAN for 21, by up to 3.44 eV (74% of its binding energy). In 69 cases, VASP's r²SCAN binding energy on the same structures differed by 0.03 eV on average (0.5%).", "notes": ["The stack was built round an H atom at this site, so a larger passivant may have less room than one that was there as the insulator grew.", "In each charge the search preferred forms in which the passivant stays as a cap on that atom. One with other bonds can be lower.", "The lone interstitial: In HSE06's charge +1 it brings the new bonds C76–F266 and Si99–F266. In HSE06's charge −1 it brings the new bonds Si66–F266, Si99–F266 and Si100–F266.", "Bare: In r²SCAN charge 0 lies 2.05 eV lower, by its relaxation alone, once the defect has moved to a site nearby, which isn't counted here.", "With the passivant: Other charges were tried only in r²SCAN, which gave none that HSE06 took up. This cell can't show a shallow level.", "With the passivant: The defect may have further levels in its own layer's wider gap, since a charge whose orbital lies in the bands of 4H-SiC can't be kept on it here."], "conventions": "Edges, levels and orbitals count from each functional's own valence edge of 4H-SiC, where that layer comes nearest to the bare defect, though a lone interstitial inside that layer counts from the edge at its own place. A built-in field makes that edge vary with depth, which moves any energy that changes the charge. A binding energy is what it takes to remove the passivant, and a reaction energy is negative where passivation gives energy off. An energy at an edge or at mid-gap has the Fermi level there in 4H-SiC, and each defect in its lowest held charge. Atoms keep their numbers in the clean stack, added ones follow those, and z runs across the layers. Each near atom is at its periodic image nearest the defect, so a bond may cross the cell's edge. An IAO charge is an atom's charge in our DFT code's intrinsic atomic orbitals.", "band_edges_eV": {"HSE06": {"4H-SiC": {"valence": 0.0, "conduction": 3.13}, "amorphous SiO₂": {"valence": -2.5, "conduction": 4.97}}, "HISS": {"4H-SiC": {"valence": 0.0, "conduction": 3.67}, "amorphous SiO₂": {"valence": -2.81, "conduction": 5.73}}, "TASK": {"4H-SiC": {"valence": 0.0, "conduction": 2.96}, "amorphous SiO₂": {"valence": -2.3, "conduction": 6.2}}, "r²SCAN": {"4H-SiC": {"valence": 0.0, "conduction": 2.6}, "amorphous SiO₂": {"valence": -2.07, "conduction": 4.29}}, "G₀W₀ from HSE06, in the bulk crystal, on HSE06's scale, with no like correction to the defect's levels": {"known_error": "G₀W₀'s edges aren't shown to be better than the hybrids'. It has no vertex terms or vibrations, its gap of Si is 1.41 eV, or 26% over the 1.12 measured at room temperature, and a start from r²SCAN made seven crystals' gaps 6 to 15% narrower.", "4H-SiC": {"valence": -0.68, "conduction": 3.01}}}, "binding_energy_eV": {"against a free F atom": {"with both in charge 0": {"HSE06": 6.18, "HISS": 6.34, "r²SCAN": 6.36}, "at the valence edge": {"HSE06": 3.77, "HISS": 3.59, "r²SCAN": 4.42}, "at mid-gap": {"HSE06": 5.34, "HISS": 5.42, "r²SCAN": 5.72}, "at the conduction edge": {"HSE06": 5.91, "HISS": 6.05, "r²SCAN": 6.23}}, "against interstitial F, as found at one place 5.1 Å into the 4H-SiC": {"at the valence edge, where HSE06 gives that the charge +1": {"HSE06": 3.72, "r²SCAN": 4.54}, "at mid-gap, where HSE06 gives that the charge −1": {"HSE06": 5.66, "r²SCAN": 5.68}, "at the conduction edge, where HSE06 gives that the charge −1": {"HSE06": 4.67, "r²SCAN": 4.89}}}, "reaction_energy_at_mid-gap_eV": {"exchanging atoms with F₂ molecules": {"HSE06": -4.56, "HISS": -4.78, "r²SCAN": -4.86}, "from HF, giving off 1/2 H₂": {"HSE06": -1.66, "HISS": -1.74, "r²SCAN": -2.05}}, "effect on the gap of 4H-SiC": {"bare, it has a deep level in the gap; with the passivant, it is neutral across the gap": ["HSE06", "HISS", "r²SCAN"]}, "lowest_held_charges_as_the_Fermi_level_rises_through_that_gap": {"bare": {"HSE06": ["+1", "0", "−1"], "HISS": ["+1", "0", "−1"], "TASK": ["+1", "0", "−1"], "r²SCAN": ["+1", "0", "−1"]}, "passivated": {"HSE06": ["0"], "HISS": ["0"], "r²SCAN": ["0"]}}, "charge_transition_levels_eV": {"bare": {"+1/0": {"HSE06": 2.41, "HISS": 2.75, "TASK": 2.33, "r²SCAN": 1.95}, "0/−1": {"HSE06": 2.87, "HISS": 3.38, "TASK": 2.73, "r²SCAN": 2.47}}, "passivated": "No deep level was found."}, "agreement_of_the_functionals": {"spread_of_the_binding_energy_at_mid-gap": "0.38 eV, or 7% of HSE06's binding energy", "all_give_the_reaction_with_the_elements_one_sign": true, "all_give_one_effect_on_the_gap": true}, "bare_at_mid-gap_in_HSE06": [{"charge": "+1", "net_spin_moment_mu_B": 0, "atoms": [{"atom": "Si7", "bonds_angstrom": {"O252": 1.761, "C10": 1.809, "C8": 1.81, "C22": 1.813}, "bond_angles_degrees": [51.7, 112.9, 115.0, 117.2, 119.4, 120.7], "iao_charge": 1.27, "iao_charge_in_the_clean_stack": 0.9}], "new_bonds_angstrom": {"Si7–O252": 1.76}, "largest_move_of_a_host_atom_angstrom": {"within 5 Å": 1.03, "beyond": 0.34}, "included_correction_for_periodic_images_eV": 0.13}], "passivated_in_HSE06": [{"charge": "0", "net_spin_moment_mu_B": 0, "atoms": [{"atom": "F266", "bonds_angstrom": {"Si7": 1.587}, "iao_charge": -0.52}, {"atom": "Si7", "bonds_angstrom": {"F266": 1.587, "C10": 1.838, "C22": 1.855, "C8": 1.885}, "bond_angles_degrees": [104.1, 107.6, 108.8, 109.0, 110.0, 117.0], "iao_charge": 1.35, "iao_charge_in_the_clean_stack": 0.9}], "new_bonds_angstrom": {"Si7–F266": 1.59}, "largest_move_of_a_host_atom_angstrom": {"within 5 Å": 0.12, "beyond": 0.04}, "included_correction_for_periodic_images_eV": 0.0, "near_atoms_angstrom": {"Si7": [-0.04, 0.27, 0.74], "F266": [0.04, -0.27, -0.74], "C10": [1.51, -0.33, 1.53], "C22": [-1.64, -0.33, 1.47], "C8": [-0.06, 2.16, 0.71], "O252": [-0.06, 2.43, -0.7], "O241": [-1.51, 0.86, -2.48], "Si9": [1.5, -2.22, 1.51], "Si1": [3.0, 0.43, 0.66], "Si168": [-1.34, 2.27, -1.69], "Si21": [-1.61, -2.18, 1.57], "O240": [3.09, -0.21, -0.83], "Si4": [-3.17, 0.3, 0.52], "O224": [-1.61, -2.82, 0.08], "O265": [1.54, -2.99, 0.03], "Si11": [1.48, 2.89, 1.53], "Si33": [1.49, 0.34, 3.3], "Si23": [-1.58, 2.89, 1.54], "Si38": [-1.62, 0.35, 3.26]}}], "higher_forms_with_the_passivant": {"charge 0": {"r²SCAN": [{"eV_higher": 0.3, "net_spin_moment_mu_B": 0, "new_bonds_angstrom": {"Si7–O252": 1.86, "Si7–F266": 1.62}}, {"eV_higher": 0.8, "net_spin_moment_mu_B": 0, "new_bonds_angstrom": {"Si7–F266": 1.6, "C8–Si168": 1.9, "Si11–O252": 1.64}, "broken_bonds_angstrom": {"C8–Si11": 2.71, "Si168–O252": 2.73}}]}}, "charges_tried_and_not_held_with_the_passivant": {"r²SCAN": {"+2": "a hole lay in the stack's own filled states, wholly or in part", "+1": "a hole lay in the stack's own filled states, wholly or in part"}}, "run_times": ["r²SCAN relaxation in our DFT code, 29 runs (264 to 266 atoms): 40 to 462 s each on 16 vCPUs (AMD EPYC, AMD EPYC 9755, Intel Xeon, Intel Xeon 6975P-C, Intel Xeon Platinum 8488C).", "search of the defect's forms with the learned potential PET-MAD, 5 runs (264 to 266 atoms): 246 to 438 s each on 16 vCPUs (AMD EPYC, Intel Xeon).", "r²SCAN single point with a search for lower states in our DFT code, 10 runs (264 to 266 atoms): 95 to 308 s each on 16 vCPUs (AMD EPYC, Intel Xeon).", "r²SCAN rough single points on the proposed forms in our DFT code, 7 runs (264 to 266 atoms): 38 to 360 s each on 16 vCPUs (AMD EPYC, Intel Xeon, Intel Xeon Platinum 8488C).", "HSE06 relaxation in our DFT code, 5 runs (265 to 266 atoms): 218 to 750 s each on 16 vCPUs (AMD EPYC, Intel Xeon).", "HSE06 single point with a search for lower states in our DFT code, 4 runs (264 to 265 atoms): 26 to 41 s each on one H200.", "HSE06 relaxation in our DFT code, 3 runs (264 atoms): 16 to 22 s each on one H200.", "HISS single point with a search for lower states in our DFT code, 3 runs (264 atoms): 43 to 65 s each on one H200.", "HISS single point with a search for lower states in our DFT code, 2 runs (265 atoms): 49 to 60 s each on one H100.", "TASK single point with a search for lower states in our DFT code, 4 runs (264 to 265 atoms): 78 to 156 s each on 16 vCPUs (AMD EPYC, Intel Xeon).", "relaxations with a learned potential, and not DFT, 8 runs (265 to 266 atoms): 6 to 20 s each on one shared H100.", "HSE06 relaxation in our DFT code (265 atoms): 13 s on one H100.", "HSE06 single point with a search for lower states in our DFT code (265 atoms): 29 s on one H100.", "HSE06 single point with a search for lower states in our DFT code, 3 runs (266 atoms): 528 to 979 s each on 32 vCPUs (AMD EPYC, AMD EPYC 9755, Intel Xeon)."]}